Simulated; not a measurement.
{"formula": "TiNbGa", "space_group": "P6_3/mmc", "property": "electric field gradients and quadrupole couplings", "method": {"name": "r²SCAN", "program": "dft", "known_error": "In our tests on 74 crystals, 83 quadrupole couplings of various elements lay typically 10% from the measured ones, and within 25% four times in five, though small ones can be far off."}, "notes": ["The gradients are for atoms at rest. Vzz is the tensor's principal value of largest size. A coupling is the size of eQVzz/h, for the isotope's tabulated quadrupole moment Q (Stone, IAEA, INDC(NDS)-0833, 2021)."], "caution": "Some of these results are doubtful; see the notes after them.", "structure": {"cell": {"a": 4.564, "c": 5.404}, "sites": [["Ti", "2c", "1/3", "2/3", 0.25], ["Nb", "2a", 0, 0, 0], ["Ga", "2d", "1/3", "2/3", 0.75]], "relaxed_in": "r²SCAN", "starting_structure": "a calculated one from the Alexandria database"}, "values": {"sites": {"Ti": {"Vzz_1e21_V_per_m2": 3.14, "asymmetry": 0.0, "isotope": "49Ti", "quadrupole_coupling_size_MHz": 18.8, "highest_NQR_line_MHz": 4.02}, "Nb": {"Vzz_1e21_V_per_m2": 3.21, "asymmetry": 0.0, "isotope": "93Nb", "quadrupole_coupling_size_MHz": 24.9, "highest_NQR_line_MHz": 4.14}, "Ga": {"Vzz_1e21_V_per_m2": 2.34, "asymmetry": 0.0, "Vzz_axis": "along c (towards a neighbouring Ti)", "isotope": "69Ga", "quadrupole_coupling_size_MHz": 9.68, "highest_NQR_line_MHz": 4.84}}}, "ground_state": {"method": "r²SCAN", "program": "dft", "energy_above_hull_meV_per_atom": 0, "magnetic_order": "none"}, "notes_on_the_results": {"notes": ["By Löwdin's projections, Ga's p orbital along the axis of Vzz holds 0.86 electrons, and the two across it 0.91 each on average. These counts move charge from anions to cations, so they compare only between sites with like neighbours, and to about 0.03 electron. In our tests an imbalance of under 0.2 electron followed the gradient poorly.", "At Ti and Nb, a coarser mesh of k-points may change the gradient by up to a quarter, or by 0.04 × 10²¹ V/m² where it is small."]}, "run_times": {"this_property": ["r²SCAN single point with electric field gradients, 2 runs (6 atoms): 13 s (2,352 k-points) and 22 s (4,860 k-points) on 4 vCPUs (AMD EPYC).", "r²SCAN single point (6 atoms, 1,089 k-points): 13 s on 4 vCPUs (AMD EPYC).", "Together these used 3.2 vCPU-minutes."]}}